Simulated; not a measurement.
{"formula": "SrMgRu2Ge2", "space_group": "P4mm", "property": "plasma frequency and Fermi velocity", "method": {"name": "r²SCAN", "program": "The DFT code and BoltzTraP2 26.3.1", "known_error": "In our tests on 28 metals, its plasma frequencies missed the measured ones by 13% in the median and were mostly too high, most of all in the magnets Fe and FeSn, at 1.7 and 2.6 times the measured."}, "notes": ["BoltzTraP2 interpolated the bands from 396 irreducible k-points. The sums over the Fermi surface are at 300 K, without spin–orbit coupling. The plasma frequency is Drude's, unscreened. All electrons are taken to have one mean free path λ, which isn't calculated. Correlations that make electrons heavier are left out."], "values": {"plasma_frequency_eV": 2.12, "rms_fermi_velocity_1e5_m_per_s": 3.08, "resistivity_times_mean_free_path_1e-16_ohm_m2": 39.8, "lowest_plasma_frequency_eV": 0.9, "highest_plasma_frequency_eV": 2.51, "resistivity_times_mean_free_path_along_best_axis_1e-16_ohm_m2": 30.2, "resistivity_times_mean_free_path_along_worst_axis_1e-16_ohm_m2": 108}, "structure": {"cell": {"a": 4.308, "c": 6.589}, "sites": [["Sr", "1a", 0, 0, 0], ["Mg", "1b", 0.5, 0.5, 0.3714], ["Ru", "2c", 0.5, 0, 0.645], ["Ge", "1a", 0, 0, 0.4774], ["Ge", "1b", 0.5, 0.5, 0.8409]], "relaxed_in": "r²SCAN", "starting_structure": "a calculated one from the Open Quantum Materials Database"}, "ground_state": {"method": "r²SCAN", "program": "dft", "energy_above_hull_meV_per_atom": 53, "magnetic_order": "none"}, "notes_on_the_results": {"notes": ["The plasma frequency is 2.51 eV in the ab plane and 0.90 along c, with a root mean square of 2.12. On their own k-mesh, these sums have 0.37 states per eV and atom at the Fermi level.", "The resistivity times λ is 30.2 × 10⁻¹⁶ Ω m² in the ab plane and 108 along c, with a harmonic mean of 39.8."]}, "run_times": {"this_property": ["r²SCAN single point with band energies, 2 runs (6 atoms, 384 k-points): 16 s (bands at 72 k-points) and 17 s (bands at 168 k-points) on 4 vCPUs (AMD EPYC).", "r²SCAN single point with band energies, 3 runs (6 atoms, 384 k-points): from 11 s to 11 s (both of those: bands at 320 k-points) on 16 vCPUs (AMD EPYC), summing to 33 s.", "BoltzTraP2, band interpolation and Boltzmann transport, 3 runs (6 atoms, 6 bands): from 3 s (72 irreducible k-points) to 5 s (396 irreducible k-points) on 4 vCPUs (AMD EPYC), summing to 12 s.", "Together these used 12 vCPU-minutes."]}}